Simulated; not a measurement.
{"reaction": "InPhCl2 → InCl2 + Ph", "what": "Loss of Ph from dichloro(phenyl)indium as a radical, in the gas", "ligands": {"Ph": "phenyl"}, "about": "Each species is calculated as one uncharged molecule in vacuum, in its lowest form found, whatever its form in a real solid, liquid or vapour. Molecules are chosen to fill series, and some have never been made.", "series": ["Loss of Ph from MPhCl2 as a radical, in the gas", "Loss of X from InCl2X as a radical, in the gas", "Loss of Ph from InPhZ2 as a radical, in the gas"], "method": {"program": "The DFT code, in Gaussian basis sets, with all electrons and scalar relativity (X2C).", "structures": "Shapes, conformers and spins were searched with the learned potential OrbMol-v2. The lowest few of each spin were then relaxed in PBE0-D3(BJ), which also gave the harmonic vibrations. That used x2c-TZVPPall on C and H, and the energies' basis on other atoms.", "energies": "Single points on those structures, each with a search for lower electronic states, in x2c-TZVPPall (quadruple zeta from K on) with added diffuse functions, and with no counterpoise correction. Open shells are unrestricted, and so is a singlet where that lowers it. Each species has the spin that is lowest in ωB97M-V, which is the main method. ωB97M(2) is a double hybrid.", "CCSD(T)": "On restricted Hartree–Fock orbitals, in x2c-TZVPPall, plus MP2's change on going to x2c-QZVPPall with added diffuse functions. Hf to Hg instead have cc-pwCVTZ-PP and cc-pwCVQZ-PP, with core potentials. The valence is correlated, with any shells just under it, and the rest is frozen. It isn't extrapolated to a complete basis.", "thermal_terms": "An ideal gas at 1 bar, of rigid rotors with PBE0-D3(BJ)'s unscaled harmonic vibrations. The entropy of modes under about 100 cm⁻¹ is damped by Grimme's formula. Only one conformer counts, so entropies and free energies of floppy molecules are rough. All the methods share these terms, and the spin–orbit shift.", "charges_and_bond_orders": "Intrinsic charges and spin populations come from the DFT code's own form of intrinsic atomic orbitals, and bond orders are Wiberg–Mayer indices in similar orbitals.", "spin_orbit_coupling": "Its shift is that of self-consistent two-component PBE0, in a triple-zeta basis with spin–orbit core potentials on heavy atoms. A light degenerate radical has its first-order lowering instead, and a free F, Cl or Br atom has its hydride's shift plus that lowering (an atom's from the DFT code's built-in PBE atom)."}, "check_against_measurements": "This reaction counts as unchecked, as the check had too few cases like it. On 36 measured main-group bond enthalpies (nearly all to H, halogens or alkyls, and none of them to Ga or In), ωB97M-V is off by a mean of 10 kJ/mol (3.1%), and passes the marks that were set beforehand.", "check_of_the_search": "Of 139 random reactions that were searched again, with 2.5 times the effort and other random starts, 0 of 263 species and 2 of 32 saddles came out over 4 kJ/mol lower. The largest fall in a barrier was 41 kJ/mol (13%). The reaction enthalpies moved by a mean of 0.1 kJ/mol (0.04%). That leaves out 1 whose repeat hadn't ended.", "products_less_reactants": {"enthalpy_at_298_K_kJ_per_mol": {"ωB97M-V": 305.6, "PBE0-D3(BJ)": 288.9, "r²SCAN-D4": 271.7, "ωB97M(2)": 310.6, "CCSD(T)": 305.7}, "agreement": "The 5 values agree on its sign. They span 39 kJ/mol, or 13% of ωB97M-V's.", "its_parts_kJ_per_mol": {"ωB97M-V electronic energy": 314.1, "spin–orbit shift": 0.2, "PBE0-D3(BJ) zero-point energy": -8.2, "heating to 298 K": -0.6}, "PBE0-D3(BJ)_entropy_at_298_K_J_per_mol_K": 182, "ωB97M-V_Gibbs_energy_at_1_bar_kJ_per_mol": {"298 K": 251, "500 K": 212, "700 K": 173}, "D3(BJ)_dispersion's_part_of_PBE0's_value_kJ_per_mol": 11.5}, "the_broken_bond_in_PBE0-D3(BJ)": {"ligand": "Ph", "distances_Å": {"In–C": 2.11}, "bond_order": 0.85, "relaxed_force_constant_N_per_m": 223, "ligand's_intrinsic_charge_e": -0.21, "ligand's_Bader_charge_e": -0.28, "electronic_energy_to_part_the_unrelaxed_fragments_kJ_per_mol": 307, "their_relaxation_afterwards_kJ_per_mol": {"the rest": -2, "the ligand": -9}}, "ceilings_on_the_rate": {"method": "A rough ceiling, as no path was searched: the equilibrium constant, times the rate at which the two products would rejoin if every collision of hard spheres 5 Å across did so, and at most kT/h. A barrier to rejoining, a change of spin or the need to line up makes the real rate lower, perhaps by powers of ten. It's the forward rate alone, in the high-pressure limit, so a small molecule at a reactor's pressure can be far slower, and a surface far faster. The rates aren't checked against measurements, and an error of 10 kJ/mol changes one 8-fold at 300 °C. The methods share their entropies, whose error can be tenfold too, and isn't in the spread.", "200 °C": {"log10_of_the_rate_per_s": {"ωB97M-V": -14.3, "PBE0-D3(BJ)": -12.4, "r²SCAN-D4": -10.5, "ωB97M(2)": -14.8, "CCSD(T)": -14.3}, "spread_across_methods_in_powers_of_ten": 4.3, "in_ωB97M-V": {"set_by": "the products' parting", "ΔH_kJ_per_mol": 303, "log10_of_the_prefactor_of_exp(−ΔH/RT)_per_s": 19.2}}, "300 °C": {"log10_of_the_rate_per_s": {"ωB97M-V": -8.4, "PBE0-D3(BJ)": -6.9, "r²SCAN-D4": -5.3, "ωB97M(2)": -8.8, "CCSD(T)": -8.4}, "spread_across_methods_in_powers_of_ten": 3.5, "in_ωB97M-V": {"set_by": "the products' parting", "ΔH_kJ_per_mol": 302, "log10_of_the_prefactor_of_exp(−ΔH/RT)_per_s": 19.2}}, "400 °C": {"log10_of_the_rate_per_s": {"ωB97M-V": -4.2, "PBE0-D3(BJ)": -2.9, "r²SCAN-D4": -1.6, "ωB97M(2)": -4.6, "CCSD(T)": -4.2}, "spread_across_methods_in_powers_of_ten": 3.0, "in_ωB97M-V": {"set_by": "the products' parting", "ΔH_kJ_per_mol": 301, "log10_of_the_prefactor_of_exp(−ΔH/RT)_per_s": 19.1}}}, "species": [{"species": "InPhCl2", "name": "dichloro(phenyl)indium", "formula": "C6H5Cl2In", "spin": "singlet", "starts_relaxed": {"by the learned potential": 24, "by DFT, until clearly higher": 1}, "in_PBE0-D3(BJ)": {"bonds_to_the_centre": [{"ligand": "Ph", "count": 1, "distances_Å": {"In–C": 2.11}, "bond_order": 0.85, "relaxed_force_constant_N_per_m": 223, "ligand's_intrinsic_charge_e": -0.21}, {"ligand": "Cl", "count": 2, "distances_Å": {"In–Cl": 2.322}, "bond_order": 0.9, "relaxed_force_constant_N_per_m": 202, "ligand's_intrinsic_charge_e": -0.38}], "angles_degrees": {"C–In–Cl": [123], "Cl–In–Cl": [114]}, "centre's_charge_e": {"intrinsic": 0.98, "Bader": 1.47}, "dipole_moment_D": 4.34, "highest_filled_level_eV": -7.93, "orbital_gap_eV": 6.06, "zero_point_energy_kJ_per_mol": 243.2, "entropy_at_298_K_J_per_mol_K": 418, "strongest_harmonic_infrared_bands_[cm⁻¹,km/mol]": [[364, 134], [719, 29], [750, 39], [1472, 20], [3215, 16]], "atoms_Å": "In 0.000 0.000 0.000; C -2.142 -1.074 1.897; C -2.799 -2.016 2.675; C -2.320 -3.316 2.744; C -1.183 -3.678 2.037; C -0.522 -2.739 1.257; C -1.000 -1.432 1.183; H -2.526 -0.061 1.851; H -3.687 -1.733 3.228; H -2.835 -4.050 3.351; H -0.809 -4.693 2.091; H 0.366 -3.034 0.709; Cl -0.701 2.205 -0.198; Cl 1.910 -0.484 -1.228"}}, {"species": "InCl2", "name": "indium dichloride", "formula": "Cl2In", "spin": "doublet", "⟨S²⟩_in_ωB97M-V": 0.755, "starts_relaxed": {"by the learned potential": 8, "by DFT, until clearly higher": 3}, "in_PBE0-D3(BJ)": {"bonds_to_the_centre": [{"ligand": "Cl", "count": 2, "distances_Å": {"In–Cl": 2.352}, "bond_order": 0.95, "relaxed_force_constant_N_per_m": 178, "ligand's_intrinsic_charge_e": -0.36}], "angles_degrees": {"Cl–In–Cl": [119]}, "centre's_charge_e": {"intrinsic": 0.72, "Bader": 1.12}, "centre's_intrinsic_spin_population": 0.67, "dipole_moment_D": 2.57, "highest_filled_level_eV": -7.11, "orbital_gap_eV": 2.65, "zero_point_energy_kJ_per_mol": 4.5, "entropy_at_298_K_J_per_mol_K": 312, "strongest_harmonic_infrared_bands_[cm⁻¹,km/mol]": [[320, 19], [349, 82]], "atoms_Å": "In 0.000 0.000 0.000; Cl -2.211 -0.617 0.513; Cl 1.285 -1.389 -1.397"}}, {"species": "Ph", "name": "phenyl radical", "formula": "C6H5", "smiles": "[c]1ccccc1", "spin": "doublet", "⟨S²⟩_in_ωB97M-V": 0.759}], "run_times": ["search over shapes, conformers and spins, with the learned potential OrbMol-v2, 3 runs (3 to 14 atoms): 12 to 50 s each on 4 vCPUs (AMD EPYC).", "PBE0-D3(BJ) relaxations and vibrations, in the DFT code (14 atoms): 163 s on 8 vCPUs (AMD EPYC).", "single points in four functionals, with PBE0's charges and bond orders, in the DFT code (14 atoms): 100 s on 8 vCPUs (AMD EPYC).", "PBE0-D3(BJ) relaxations and vibrations, in the DFT code, 2 runs (3 to 11 atoms): 28 to 102 s each on 4 vCPUs (AMD EPYC).", "single points in four functionals, with PBE0's charges and bond orders, in the DFT code, 2 runs (3 to 11 atoms): 41 to 43 s each on 4 vCPUs (AMD EPYC).", "PBE0 single points without and with spin–orbit coupling, in the DFT code (14 atoms): 20 s on 8 vCPUs (AMD EPYC).", "CCSD(T) in a triple-zeta basis, and MP2 in a quadruple-zeta one, in the DFT code, 2 runs (11 to 14 atoms): 76 to 349 s each on 16 vCPUs (AMD EPYC).", "PBE0 single points without and with spin–orbit coupling, in the DFT code, 2 runs (3 to 11 atoms): 17 to 23 s each on 4 vCPUs (AMD EPYC).", "CCSD(T) in a triple-zeta basis, and MP2 in a quadruple-zeta one, in the DFT code (3 atoms): 14 s on 8 vCPUs (AMD EPYC).", "PBE0-D3(BJ) single points of the two unrelaxed fragments, in the DFT code (3 atoms): 8 s on 4 vCPUs (AMD EPYC)."]}